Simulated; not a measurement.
{"material": "amorphous SiO₂/largely crystalline HfO₂ with an oxide layer of 75% Ge and 25% Ba", "family": "dipole layers between amorphous silica and largely crystalline hafnia", "design": {"dopant": "Ba", "codopant": "Ge", "share": 75}, "added_cations_1e14_per_cm2": {"Ba": 1.81, "Ge": 5.44}, "method": "Learned potentials made this structure. NEP89 quenched the two films, and PET-MAD relaxed them, and then, with every mass set to 25 u, melted the middle of the stack at 5000 K, held it at 3200 K for 4.5 ps, cooled it to 1400 K in 9 ps and then to 100 K, and relaxed it. r²SCAN at 500 eV (PAW, Γ point, dipole correction) then relaxed it for up to 12 steps, towards 0.12 eV/Å. Atoms tagged 0 stayed where the potentials put them, and those tagged 2 moved as one body. The undoped stacks' and crystalline oxides' values were calculated beforehand in the DFT code, with the same PAW files. A threshold shift is the vacuum step of a blank, which is the same stack with a layer of HfO₂, less this stack's.", "check_against_measurements": "This method missed its check: for six elements, differences between mean shifts were 0.32 V off, where 0.25 was allowed and predicting no change gives 0.44. That supports a large change's direction, and not its size. The other quantities are unchecked. No measured shift was compared for Ba. No measured shift was compared for Ge.", "limits": "There is no silicon channel, gate metal or fixed charge, and the layer was put at the interface by hand. The potentials have no explicit long-range electrostatics. PET-MAD's energies favour large dipoles more than r²SCAN's do, so it probably exaggerates differences between layers. The slab's free faces can set its gap. The melt's height is fixed by an assumed volume for each oxide, which the added thickness mostly repeats.", "note": "This is one small glass. Its step scatters from glass to glass by 0.6 to 1.2 V, depending on the layer, so only the mean of many is a prediction. A state's shares are as the DFT code divides it among the atoms, and another division would give other shares.", "zero_of_the_shifts": "The blank only adds HfO₂ to HfO₂, which should shift nothing, yet its vacuum step lies 0.26 ± 0.05 V from that of the stack with no layer, for an unknown cause. So the zero of these shifts is unsure by about that much, and those from the blank were mostly more negative than the measured ones.", "threshold_shift_of_all_cells_V": {"mean": -0.513, "standard_error": 0.077, "cells": 126, "mean_from_the_stack_with_no_layer": -0.243}, "r2SCAN": {"vacuum_step_hafnia_less_silica_eV": -0.298, "slab_gap_eV": 3.873, "highest_filled_state_shares": {"O": 0.96, "Si": 0.0, "Hf": 0.04, "Ge": 0.0, "Ba": 0.0}, "lowest_empty_state_shares": {"O": 0.6, "Si": 0.04, "Hf": 0.14, "Ge": 0.19, "Ba": 0.02}, "threshold_shift_V": -1.347, "largest_force_left_eV_per_angstrom": 1.107, "dopants": {"Ba": {"effective_coordination_number": 5.18, "oxygen_bond_angstrom": 2.731, "share_of_its_oxygens_on_Si": 0.27, "share_of_its_oxygens_on_Hf": 0.64}, "Ge": {"effective_coordination_number": 4.07, "oxygen_bond_angstrom": 1.765, "share_of_its_oxygens_on_Si": 0.23, "share_of_its_oxygens_on_Hf": 0.64}}, "Si_O_Si_bridges": 45, "oxygens_on_one_Si": 6, "O_O_bonds": 0}, "structure_from_the_learned_potentials": {"cell_angstrom": [10.5, 10.5, 29.0], "elements": "O Si Si O O Si Si O O Si O O Si O O O O O Si O O O O O O O O O Si O O Si O O O Si Si O O O Si O O O Si O O Si O O Si Si Si O Si O O O O Si O O Si Si Si O Si Si O O O O O O Hf O Hf Hf O O O O Hf Hf O Hf O O O O O O Hf Hf O O Hf Hf O O Hf O O Hf Hf O O O O Hf Hf O O Hf O O Hf O O O O O Hf O O Hf O Hf O Hf O O O O Hf O O O Hf O O O O Hf O O O Ge Ba Ge O O O O O O O O Ge O Ge Ge Ge O Ba O", "tags": "0111010000010110100011110101010100000000111101111010001110010101110110011122112221212211122212112211221222211112112111221212121112222212112211211111111111111111111111", "positions_angstrom": [[0.079, 10.281, 7.557], [8.305, 3.131, 11.211], [7.068, 5.691, 10.693], [1.017, 3.565, 9.739], [1.404, 2.57, 7.353], [6.843, 3.428, 8.924], [5.028, 10.358, 6.921], [2.867, 2.865, 5.243], [10.083, 4.404, 7.577], [9.795, 4.608, 5.965], [2.537, 8.238, 8.326], [9.502, 0.666, 10.143], [1.362, 2.436, 5.732], [9.488, 3.31, 15.384], [2.693, 0.576, 10.848], [9.0, 10.304, 5.398], [8.299, 6.728, 10.431], [5.268, 10.115, 8.5], [1.043, 3.939, 8.153], [8.203, 4.44, 5.614], [8.897, 8.998, 8.914], [5.709, 6.289, 11.375], [9.798, 2.879, 11.717], [0.988, 9.157, 10.004], [4.459, 1.349, 6.618], [7.234, 1.995, 11.747], [0.972, 0.906, 5.341], [4.231, 8.219, 10.292], [0.024, 10.211, 5.92], [0.777, 4.959, 11.974], [4.045, 9.175, 6.388], [5.783, 1.677, 11.036], [6.815, 3.069, 7.397], [0.403, 8.743, 5.398], [2.076, 5.134, 7.758], [9.358, 0.05, 8.609], [3.682, 5.298, 7.98], [0.218, 3.483, 5.205], [10.279, 6.094, 5.516], [7.656, 1.917, 5.278], [4.238, 6.636, 10.745], [2.694, 8.93, 12.257], [8.282, 3.085, 9.597], [4.661, 2.333, 11.989], [0.621, 7.326, 6.138], [3.946, 5.573, 9.552], [9.159, 5.482, 17.234], [5.322, 9.373, 9.924], [6.64, 8.498, 9.944], [2.228, 7.192, 5.928], [1.765, 9.806, 11.261], [4.264, 2.882, 6.089], [7.805, 0.562, 6.143], [8.265, 0.832, 7.688], [9.459, 0.025, 11.698], [5.747, 2.448, 9.626], [6.615, 4.996, 9.282], [6.435, 10.212, 6.139], [4.238, 3.925, 7.346], [1.42, 6.385, 11.67], [4.31, 6.599, 7.227], [1.12, 6.672, 10.091], [3.308, 7.849, 6.937], [0.757, 3.499, 11.342], [1.131, 7.861, 8.993], [1.828, 2.715, 12.246], [7.058, 3.302, 5.826], [8.193, 8.327, 10.197], [3.062, 6.353, 11.842], [5.545, 3.432, 5.21], [0.199, 7.421, 7.723], [0.53, 10.35, 12.199], [1.443, 8.005, 19.261], [5.333, 8.91, 18.537], [4.15, 3.803, 22.269], [0.268, 3.806, 23.744], [3.099, 9.169, 19.18], [10.26, 10.372, 14.596], [5.565, 5.558, 21.786], [3.035, 5.553, 21.981], [2.709, 0.302, 23.792], [4.241, 0.107, 20.229], [6.813, 2.052, 23.37], [9.062, 5.458, 19.239], [8.287, 5.553, 21.982], [6.814, 9.052, 23.37], [2.22, 2.594, 19.294], [9.153, 5.829, 14.284], [9.496, 8.521, 14.646], [7.959, 7.301, 23.794], [5.518, 3.806, 23.742], [5.562, 2.056, 21.784], [2.695, 4.239, 18.221], [1.564, 9.05, 23.371], [7.109, 5.619, 19.219], [9.629, 3.734, 20.08], [1.564, 5.552, 23.372], [4.151, 7.303, 22.271], [3.066, 8.282, 17.272], [7.671, 4.548, 11.683], [1.564, 2.052, 23.37], [0.268, 0.306, 23.743], [1.058, 1.372, 15.36], [9.401, 3.803, 22.27], [9.4, 7.304, 22.27], [0.267, 7.307, 23.746], [0.313, 2.057, 21.786], [1.881, 3.508, 16.467], [9.483, 0.394, 20.21], [1.288, 7.298, 17.303], [5.194, 5.72, 19.586], [3.036, 9.052, 21.982], [1.222, 5.56, 18.26], [4.865, 9.417, 16.574], [7.959, 0.302, 23.792], [4.166, 5.581, 17.851], [3.356, 1.903, 15.744], [3.619, 0.27, 17.772], [2.709, 7.3, 23.794], [3.036, 2.055, 21.981], [9.437, 7.253, 20.113], [8.286, 9.054, 21.982], [4.382, 1.825, 19.09], [2.71, 3.802, 23.795], [1.365, 10.481, 19.428], [9.4, 0.304, 22.268], [8.105, 9.361, 18.734], [6.41, 9.892, 19.77], [6.243, 1.132, 18.941], [4.149, 0.304, 22.269], [5.517, 0.307, 23.742], [0.315, 5.557, 21.787], [8.286, 2.054, 21.98], [5.517, 7.306, 23.745], [10.256, 9.096, 19.589], [0.314, 9.056, 21.786], [10.052, 8.498, 17.452], [6.845, 8.847, 16.288], [6.814, 5.552, 23.371], [5.564, 9.056, 21.787], [4.144, 7.347, 20.161], [4.327, 3.89, 19.944], [7.96, 3.802, 23.794], [0.374, 1.854, 19.671], [10.212, 2.173, 17.84], [6.984, 4.468, 15.46], [4.232, 8.551, 14.751], [3.118, 1.595, 12.244], [6.977, 1.955, 14.751], [2.938, 9.352, 13.947], [3.174, 0.657, 13.731], [4.177, 2.856, 17.375], [4.097, 3.159, 14.578], [8.71, 9.099, 11.515], [8.978, 0.617, 13.13], [8.942, 0.19, 16.083], [5.506, 0.083, 11.004], [5.007, 0.658, 15.665], [8.639, 4.881, 15.676], [0.627, 7.342, 12.694], [8.408, 9.244, 16.968], [10.385, 7.069, 14.287], [0.322, 2.665, 16.321], [1.48, 9.306, 14.841], [4.689, 5.511, 15.21], [1.121, 6.593, 15.424]]}, "structure_after_r2SCAN": {"cell_angstrom": [10.5, 10.5, 29.0], "elements": "O Si Si O O Si Si O O Si O O Si O O O O O Si O O O O O O O O O Si O O Si O O O Si Si O O O Si O O O Si O O Si O O Si Si Si O Si O O O O Si O O Si Si Si O Si Si O O O O O O Hf O Hf Hf O O O O Hf Hf O Hf O O O O O O Hf Hf O O Hf Hf O O Hf O O Hf Hf O O O O Hf Hf O O Hf O O Hf O O O O O Hf O O Hf O Hf O Hf O O O O Hf O O O Hf O O O O Hf O O O Ge Ba Ge O O O O O O O O Ge O Ge Ge Ge O Ba O", "tags": "0111010000010110100011110101010100000000111101111010001110010101110110011122112221212211122212112211221222211112112111221212121112222212112211211111111111111111111111", "positions_angstrom": [[0.079, 10.281, 7.557], [8.324, 3.112, 11.168], [7.026, 5.659, 10.698], [1.022, 3.572, 9.718], [1.404, 2.57, 7.353], [6.808, 3.411, 8.934], [5.028, 10.358, 6.921], [2.867, 2.865, 5.243], [10.083, 4.404, 7.577], [9.795, 4.608, 5.965], [2.537, 8.238, 8.326], [9.443, 0.682, 10.114], [1.362, 2.436, 5.732], [9.19, 3.41, 15.078], [2.725, 0.761, 11.113], [9.0, 10.304, 5.398], [8.258, 6.693, 10.428], [5.268, 10.115, 8.5], [1.043, 3.939, 8.153], [8.203, 4.44, 5.614], [8.936, 8.976, 8.904], [5.659, 6.248, 11.384], [9.819, 2.876, 11.666], [1.073, 9.382, 9.916], [4.459, 1.349, 6.618], [7.3, 1.927, 11.636], [0.972, 0.906, 5.341], [4.235, 8.2, 10.294], [0.024, 10.211, 5.92], [0.637, 5.053, 11.85], [4.045, 9.175, 6.388], [5.799, 1.615, 11.043], [6.815, 3.069, 7.397], [0.403, 8.743, 5.398], [2.076, 5.134, 7.758], [9.358, 0.05, 8.609], [3.682, 5.298, 7.98], [0.218, 3.483, 5.205], [10.279, 6.094, 5.516], [7.656, 1.917, 5.278], [4.192, 6.624, 10.756], [2.53, 8.9, 12.173], [8.275, 3.101, 9.551], [4.819, 2.185, 12.175], [0.621, 7.326, 6.138], [3.908, 5.566, 9.554], [8.682, 5.583, 16.97], [5.34, 9.327, 9.9], [6.638, 8.43, 9.83], [2.228, 7.192, 5.928], [1.758, 10.0, 11.262], [4.264, 2.882, 6.089], [7.805, 0.562, 6.143], [8.265, 0.832, 7.688], [9.377, 0.03, 11.653], [5.708, 2.437, 9.646], [6.567, 4.983, 9.274], [6.435, 10.212, 6.139], [4.238, 3.925, 7.346], [1.334, 6.472, 11.654], [4.31, 6.599, 7.227], [1.056, 6.864, 10.105], [3.308, 7.849, 6.937], [0.763, 3.557, 11.325], [1.1, 8.012, 8.985], [1.89, 2.923, 12.225], [7.058, 3.302, 5.826], [8.178, 8.284, 10.155], [2.989, 6.345, 11.835], [5.545, 3.432, 5.21], [0.199, 7.421, 7.723], [0.436, 10.401, 12.163], [1.002, 8.278, 19.019], [4.96, 9.211, 18.372], [3.593, 4.091, 22.005], [-0.288, 4.094, 23.479], [2.65, 9.466, 18.952], [10.003, 10.35, 14.551], [5.009, 5.846, 21.522], [2.479, 5.841, 21.717], [2.153, 0.59, 23.527], [3.743, 0.428, 19.975], [6.257, 2.34, 23.105], [8.592, 5.707, 18.972], [7.73, 5.841, 21.717], [6.258, 9.34, 23.105], [1.758, 2.842, 19.052], [8.77, 5.9, 14.04], [9.194, 8.535, 14.46], [7.402, 7.59, 23.529], [4.962, 4.094, 23.477], [5.006, 2.344, 21.52], [2.25, 4.45, 17.988], [1.008, 9.339, 23.106], [6.633, 5.908, 18.968], [9.094, 3.999, 19.822], [1.008, 5.84, 23.107], [3.595, 7.591, 22.006], [2.729, 8.474, 17.115], [7.625, 4.494, 11.657], [1.008, 2.34, 23.105], [-0.288, 0.594, 23.478], [0.735, 1.364, 15.369], [8.845, 4.091, 22.005], [8.844, 7.593, 22.005], [-0.289, 7.596, 23.481], [-0.243, 2.345, 21.521], [1.533, 3.593, 16.252], [8.962, 0.659, 19.948], [0.953, 7.519, 17.1], [4.722, 6.026, 19.325], [2.48, 9.34, 21.717], [0.801, 5.777, 18.062], [4.589, 9.36, 16.388], [7.403, 0.59, 23.528], [3.724, 5.791, 17.564], [2.965, 1.758, 15.834], [3.097, 0.522, 17.509], [2.153, 7.588, 23.53], [2.479, 2.343, 21.716], [8.941, 7.519, 19.85], [7.73, 9.342, 21.717], [4.03, 2.16, 18.967], [2.154, 4.09, 23.53], [0.871, 10.755, 19.193], [8.844, 0.592, 22.004], [7.676, 9.577, 18.489], [6.05, 10.175, 19.595], [5.859, 1.43, 18.822], [3.593, 0.592, 22.004], [4.961, 0.595, 23.478], [-0.241, 5.846, 21.522], [7.73, 2.342, 21.715], [4.961, 7.594, 23.48], [9.802, 9.344, 19.363], [-0.242, 9.344, 21.521], [9.648, 8.618, 17.228], [6.511, 8.701, 16.11], [6.258, 5.84, 23.106], [5.008, 9.344, 21.522], [3.657, 7.63, 19.889], [3.844, 4.184, 19.689], [7.404, 4.09, 23.529], [-0.106, 2.113, 19.437], [9.737, 2.452, 17.605], [6.612, 4.44, 15.159], [3.943, 8.41, 14.63], [3.155, 1.805, 12.64], [6.7, 1.905, 14.517], [2.621, 9.236, 13.891], [2.819, 0.52, 13.854], [3.838, 3.058, 17.151], [3.572, 2.87, 14.262], [8.647, 9.092, 11.461], [8.844, 0.616, 13.066], [8.521, 0.224, 15.874], [5.586, 0.015, 10.968], [4.771, 0.632, 15.607], [8.247, 4.926, 15.411], [0.508, 7.382, 12.688], [8.014, 9.278, 16.763], [10.071, 7.066, 14.16], [-0.038, 2.79, 16.098], [1.192, 9.201, 14.874], [4.267, 5.353, 14.973], [0.735, 6.53, 15.333]]}, "run_times": ["melt and quench of 2 cells with the learned potential PET-MAD, 64 runs (166 atoms): 2,185 to 6,612 s each on 4 vCPUs (AMD EPYC, Intel Xeon).", "r²SCAN relaxation, 128 runs (166 atoms): 106 to 1,053 s each on 16 vCPUs (AMD EPYC, Intel Xeon).", "HSE06 single point, 4 runs (166 atoms): 388 to 528 s each on 16 vCPUs (AMD EPYC)."]}